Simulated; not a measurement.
{"formula": "PdGa4Al", "space_group": "I4/mcm", "property": "orbital make-up of the electronic states", "method": {"name": "r²SCAN, with Löwdin's projections of the states", "program": "our DFT code", "known_error": "In our tests on 61 crystals, our DFT code and VASP agreed within 0.05 eV on a centre and 1 point on a share nine times in ten, but another choice of orbitals often changes a share by 10 to 60% of itself, and typically moves a centre by 0.1 eV, or by 0.3 for an early metal's d and 0.7 for a metal's p."}, "notes": ["Our DFT code projects the states on free atoms' orbitals, made orthogonal by Löwdin's method, and our own script averages over energy, so counts and shares are approximate.", "A shell's centre is the mean energy of the middle 80% of its filled states, over all its element's atoms, and its marks are the means around their 10% and 90% points. Its count includes its share of the bonds, so a formally empty shell has one too.", "Energies are from the Fermi level, and states are counted down to −12 eV, or −17 for Ga 4s, Ga 4p and Al 3p. A shell may have gaps between its marks, so its centre is a mean and needn't be a level. Weight in a distant band can pull a mark far out, and the centre too.", "Densities of states are of both spins, and are converged to about 5%, except beside narrow peaks and in dips. Those at the Fermi level are averaged over about 0.1 eV, so beside a steep edge they take in its tail.", "The rest of the states lies in shells that aren't named, such as most elements' outer s, or in no orbital, as between the atoms. Most metals' empty p shells aren't projected on, so their neighbours' counts and shares take in part of that weight."], "structure": {"cell": {"a": 6.39, "c": 9.911}, "sites": [["Pd", "4a", 0, 0, 0.25], ["Ga", "16l", 0.1456, 0.6456, 0.1387], ["Al", "4c", 0, 0, 0]], "relaxed_in": "r²SCAN", "starting_structure": "a calculated one from the Alexandria database"}, "values": {"filled_shells": {"Pd 4d": {"electrons_per_atom": 9.2, "centre_eV": -4.59, "lower_mark_eV": -6.1, "upper_mark_eV": -2.8}, "Ga 4s": {"electrons_per_atom": 1.1, "centre_eV": -6.09, "lower_mark_eV": -10.1, "upper_mark_eV": -1.3}, "Ga 4p": {"electrons_per_atom": 2.0, "centre_eV": -4.0, "lower_mark_eV": -8.9, "upper_mark_eV": -0.8}, "Al 3p": {"electrons_per_atom": 1.9, "centre_eV": -4.68, "lower_mark_eV": -9.1, "upper_mark_eV": -1.2}}, "states_at_the_fermi_level_per_eV_per_atom": 0.16, "mean_states_per_eV_per_atom_in_ranges_from_the_fermi_level": {"−1.5 to 0 eV": 0.33, "−0.3 to 0 eV": 0.19, "0 to 0.3 eV": 0.16, "0 to 1.5 eV": 0.3}, "shares_at_the_fermi_level_percent": {"Ga 4p": 54, "Ga 4s": 22, "Al 3p": 10, "Pd 4d": 7, "the rest": 7}, "states_at_the_fermi_level_per_eV_per_atom_of_its_element": {"Pd 4d": 0.07, "Ga 4s": 0.052, "Ga 4p": 0.13, "Al 3p": 0.094}}, "ground_state": {"method": "r²SCAN", "program": "our DFT code", "energy_above_hull_meV_per_atom": 48, "magnetic_order": "none"}, "notes_on_the_results": {"notes": ["Within 1.5 eV of the Fermi level the density of states, per eV and atom and averaged over about 0.1 eV, is highest (0.43) at the lower end of that range. Within 1.5 eV of the Fermi level it is lowest (0.14) at +0.05 eV."]}, "run_times": {"this_property": ["Our DFT code, r²SCAN single point with density of states (12 atoms, 7×7×7 k-mesh, 13×13×13 k-mesh for the density of states): 19 s on 16 vCPUs (AMD EPYC)."]}}